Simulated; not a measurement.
{"formula": "YAu8Al4", "space_group": "I4/mmm", "property": "optical response and colour of a metal", "method": {"name": "r²SCAN", "program": "dft", "known_error": "In our tests on 21 metals, its reflectance near 633 nm missed the measured one by 4 percentage points in the median, but by 19 to 28 in copper, TiN and AuAl₂, and in an earlier test by 38 in VN."}, "notes": ["The spectrum is that of independent particles, without local fields or spin–orbit coupling. The free electrons' damping isn't calculated, but taken as 0.1 eV. The transitions between bands are smeared by 0.1 eV, and their lifetimes, which would smooth peaks and dips, are left out.", "A reflectance is a flat surface's at normal incidence, and the colour is that of its mirror reflection in daylight. They and ε are means over polarisations. The film is free-standing and has that mean ε, and the sunlight is AM1.5G. The sphere is far smaller than the wavelength, and a value for a range is a mean over photon energy.", "r²SCAN puts the filled d bands of Au too high, so any transitions from them begin too low, in a true metal by some tenths of an eV.", "The lowest plasmon is taken as the first energy at which ε₁ rises through zero with an ε₂ under 2, or under 5 if that zero is sharp. The strongest peak of energy loss can lie far higher. Over 8 eV ε₁ often grazes zero, so the plasmon can be many eV wide, and another zero could have counted. Its energy hasn't been tested against measurement."], "structure": {"cell": {"a": 9.099, "c": 5.527}, "sites": [["Y", "2a", 0, 0, 0], ["Au", "8i", 0.3246, 0, 0], ["Au", "8j", 0.2804, 0.5, 0], ["Al", "8f", 0.25, 0.25, 0.25]], "relaxed_in": "r²SCAN", "starting_structure": "a calculated one from the Alexandria database"}, "values": {"unscreened_plasma_energy_of_free_electrons_eV": 5.16, "least_unscreened_plasma_energy_over_polarisations_eV": 4.73, "polarisation_of_plasmon_and_onset": "along c", "lowest_plasmon_eV": 13.43, "interband_onset_eV": null, "reflectance_percent": {"450 nm": 60, "550 nm": 65, "633 nm": 66, "650 nm": 67}, "permittivity_at_633_nm": {"ε1": -11, "ε2": 18}, "interband_ε2": {"0.5 eV": 105, "0.75 eV": 54, "1 eV": 53, "1.25 eV": 34, "1.5 eV": 25, "2 eV": 18, "3 eV": 9.5, "5 eV": 5.8}, "plasmonic_quality_−ε1/ε2_at_633_nm": 0.6, "colour_CIELAB": {"L*": 85, "a*": -1, "b*": 5, "C*": 5}, "sunlight_absorbed_by_an_opaque_piece_percent": 30, "daylight_through_a_10_nm_film_percent": 25, "width_of_hyperbolic_range_eV": 0.0, "absorption_of_a_small_sphere_in_water_um2_per_um3": {"400 to 700 nm": 19, "700 to 1350 nm": 3.6}, "mean_interband_ε2_from_800_to_2500_nm": 49}, "ground_state": {"method": "r²SCAN", "program": "dft", "energy_above_hull_meV_per_atom": 19, "magnetic_order": "none"}, "notes_on_the_results": {"notes": ["The free electrons' plasma energy is 5.16 eV (4.7 across c and 5.9 along c). The plasmon is given for light polarised along c, where the crystal conducts best. That polarisation's ε₁ first rises through zero at 6.58 eV, but with an ε₂ of 3.4 that is too damped to count as a plasmon. With such a loss a zero counts only if its width is under a fifth of its energy, and this one's width is more than that energy. The lowest zero that is sharp, or has little loss, is the plasmon at 13.43 eV.", "For light polarised along c, the ε₂ of the transitions between bands is already over 1 at 0.3 eV, the lowest energy that is looked at, so no onset is given. A clear window, in which it stays under 1 just above the plasmon, is looked for only where the plasmon lies under 5 eV.", "At 633 nm, depending on the polarisation, it reflects 64% across c and 71% along c, a contrast of 7 points.", "The absorption of a small sphere of it in water has no strong, clear peak between 0.5 and 5 eV, but rises to 88 μm² per μm³ by 5 eV. The sphere's plasmon needs ε₁ near −3.5 and a small ε₂.", "From 6.59 eV to 7.03 eV, ε₁ is negative for one polarisation and positive for another. But to count as hyperbolic it has to be larger in size than ε₂ in both, and no such range is 0.05 eV wide. Within that stretch it comes nearest at 6.84 eV, where ε is −0.34 + 3.4i across c and 0.29 + 3.4i along c."]}, "run_times": {"this_property": ["r²SCAN single point with independent-particle optics (13 atoms, 256 k-points, 128-point k-mesh for the optics, 164 bands, k·p interpolation between the k-points): 2.0 min on 4 vCPUs (AMD EPYC)."]}}